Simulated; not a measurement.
{"material": "amorphous Al₀.₆Mg₀.₄O₁.₃ on 4H-SiC", "family": "amorphous insulators on GaN and silicon carbide", "design": {"channel": "4H-SiC", "host": "Al", "guest": "Mg", "share": 0.4, "nitrogen": 0}, "what": "one cell of amorphous Al₀.₆Mg₀.₄O₁.₃", "formula": "Al34Mg23O74", "method": "Quenched from the melt with the learned potential PET-MAD, which also gave the vibrations, and relaxed with its cell in r²SCAN (our DFT code). The gap with vibrations is from one snapshot, so its difference from the gap at rest is noisy. A gap is at Γ. It passes over one filled level for every 20 anions, and up to as many empty ones that are spread over fewer than ten atoms. The optical permittivity is from r²SCAN in VASP.", "check_against_measurements": {"summary": "Barriers for holes were compared with 18 photoemission values from three groups, mostly of simple oxides on GaN. A change of insulator within one group's values was 0.63 eV off, against 1.03 eV for predicting no change, but among the metal oxides alone it was hardly better than predicting no change. Barriers for electrons failed the same check (1.6 eV off, no better than no change), and oxynitrides, the interface's own dipole and the other properties are unchecked.", "properties": {"barrier for holes": {"bar": "missed, with an error in a change of 0.63 eV, where 0.5 was allowed and predicting no change gives 1.03", "least_change_taken_as_resolved": "0.65 eV"}}, "failed": {"barrier for electrons": "an error in a change of 1.63 eV, against a bar of 0.50 and 1.60 for predicting no change"}}, "known_limit": "Against 12 measured cases on GaN and SiC, ten of this method's conduction edges were within about 0.8 eV, as often high as low. MgO's was about 3 eV too low, and that of an oxide of Al and Ti 1.5 eV too high. So a change in the barrier for electrons between insulators was no better than predicting none.", "caveats": ["By our own rule, a cell is partly crystallised if its cations' strongest Bragg peak is over half a perfect crystal's. Glassy ones have 0.15 to 0.4 of it, and some lie between.", "The hybrid's gaps of these glasses can miss those of real films by about 2 eV either way. Silica's is 9.9 eV against a measured 8.9 (Afanas'ev and Stesmans, 2000), and MgO's barriers on GaN are 2.3 eV for holes and 0.1 for electrons, against a measured 1.2 and 2.8 (Supardan and colleagues, 2019)."], "quench_ps": 14.7, "partly_crystallised": false, "density_g_cm3": 2.858, "optical_permittivity_zz": 2.663, "gap_ev": {"r2scan": 3.952, "hse06": 5.003, "dielectric_dependent_pbe0": 6.977, "dielectric_dependent_pbe0_with_vibrations": 6.869}, "cations": {"Al": {"anions_around": 4.235, "median_bond_angstrom": 1.775}, "Mg": {"anions_around": 4.652, "median_bond_angstrom": 2.043}}, "largest_force_left_ev_angstrom": 0.072, "structure_from_learned_potential": {"lattice_angstrom": [[11.576, 0.0, 0.0], [0.0, 11.576, 0.0], [0.0, 0.0, 11.576]], "sites_fractional": [["Al", 0.5921, 0.0109, 0.2968], ["Al", 0.667, 0.939, 0.8026], ["Mg", 0.6864, 0.6563, 0.8029], ["O", 0.7503, 0.2764, 0.2597], ["O", 0.3162, 0.2203, 0.4081], ["Al", 0.8389, 0.3267, 0.1445], ["Al", 0.8594, 0.5509, 0.9792], ["Al", 0.1998, 0.5913, 0.3668], ["Mg", 0.4823, 0.26, 0.36], ["O", 0.4996, 0.0942, 0.3803], ["O", 0.9474, 0.5377, 0.625], ["Al", 0.6011, 0.2968, 0.602], ["O", 0.6944, 0.4759, 0.9431], ["O", 0.5869, 0.5681, 0.1367], ["O", 0.6634, 0.0539, 0.9044], ["O", 0.5848, 0.8045, 0.0793], ["O", 0.0918, 0.9551, 0.1281], ["O", 0.0614, 0.9252, 0.495], ["Mg", 0.2778, 0.683, 0.1277], ["O", 0.8541, 0.633, 0.8429], ["Al", 0.9267, 0.5787, 0.482], ["O", 0.3283, 0.4571, 0.8058], ["Mg", 0.0644, 0.4878, 0.1464], ["O", 0.7293, 0.2713, 0.7834], ["O", 0.5231, 0.8764, 0.2765], ["Al", 0.8061, 0.1352, 0.2825], ["O", 0.4148, 0.6887, 0.2265], ["O", 0.8284, 0.4788, 0.1353], ["O", 0.4515, 0.7977, 0.5151], ["Mg", 0.1186, 0.8136, 0.7509], ["O", 0.1021, 0.6328, 0.7771], ["Mg", 0.8364, 0.0837, 0.9905], ["O", 0.246, 0.6121, 0.9794], ["Al", 0.4356, 0.3094, 0.0649], ["O", 0.9879, 0.3251, 0.1838], ["Mg", 0.7785, 0.8374, 0.3657], ["Mg", 0.8012, 0.7996, 0.6098], ["Mg", 0.4426, 0.8962, 0.1032], ["O", 0.5454, 0.9079, 0.7142], ["O", 0.4258, 0.4518, 0.0112], ["Al", 0.5605, 0.7336, 0.214], ["Al", 0.174, 0.2539, 0.0618], ["O", 0.5057, 0.3552, 0.4946], ["O", 0.6257, 0.0672, 0.1621], ["Mg", 0.8548, 0.2406, 0.6694], ["Al", 0.5802, 0.099, 0.0261], ["O", 0.1851, 0.1834, 0.1948], ["O", 0.5476, 0.2426, 0.9875], ["O", 0.9125, 0.1962, 0.3861], ["Al", 0.0195, 0.3269, 0.8776], ["Al", 0.2706, 0.4638, 0.9552], ["Al", 0.3434, 0.1001, 0.9234], ["O", 0.289, 0.8416, 0.0778], ["Al", 0.3523, 0.0721, 0.4145], ["Mg", 0.3796, 0.8144, 0.3534], ["Al", 0.9401, 0.9412, 0.1672], ["O", 0.7316, 0.0292, 0.3616], ["Al", 0.0045, 0.0747, 0.4706], ["O", 0.5315, 0.5971, 0.848], ["O", 0.3166, 0.4831, 0.3791], ["Al", 0.3291, 0.7269, 0.5665], ["O", 0.8483, 0.8946, 0.049], ["O", 0.7738, 0.9498, 0.696], ["Al", 0.0404, 0.2283, 0.2915], ["O", 0.7153, 0.8149, 0.8762], ["O", 0.2334, 0.3499, 0.6164], ["Al", 0.5579, 0.5276, 0.9856], ["O", 0.3989, 0.1488, 0.7895], ["Al", 0.179, 0.9732, 0.5861], ["Al", 0.1743, 0.9043, 0.0077], ["O", 0.061, 0.0741, 0.3254], ["Al", 0.5759, 0.815, 0.5934], ["Al", 0.4548, 0.5138, 0.7461], ["O", 0.4469, 0.0282, 0.0053], ["O", 0.582, 0.1454, 0.6358], ["O", 0.742, 0.2895, 0.5491], ["Mg", 0.0737, 0.1008, 0.8401], ["O", 0.2647, 0.7128, 0.4298], ["O", 0.6812, 0.8765, 0.5035], ["O", 0.4342, 0.3369, 0.2159], ["O", 0.3262, 0.0193, 0.5534], ["Al", 0.7244, 0.8064, 0.0278], ["O", 0.5389, 0.561, 0.3982], ["O", 0.2095, 0.3981, 0.0972], ["O", 0.005, 0.5879, 0.0211], ["O", 0.2929, 0.976, 0.3098], ["O", 0.2136, 0.0231, 0.9207], ["O", 0.698, 0.6995, 0.2827], ["Mg", 0.6902, 0.6135, 0.4473], ["Al", 0.1951, 0.2629, 0.4998], ["O", 0.9976, 0.2419, 0.7567], ["O", 0.944, 0.7986, 0.7143], ["Mg", 0.4577, 0.5183, 0.2504], ["Mg", 0.578, 0.2028, 0.8119], ["Mg", 0.45, 0.0405, 0.664], ["O", 0.0893, 0.9824, 0.7141], ["O", 0.0639, 0.2133, 0.971], ["O", 0.0874, 0.8044, 0.9258], ["Mg", 0.3522, 0.3027, 0.7257], ["Mg", 0.7181, 0.0464, 0.5489], ["O", 0.8838, 0.083, 0.1646], ["O", 0.3955, 0.58, 0.6117], ["O", 0.1205, 0.3245, 0.3802], ["O", 0.1304, 0.1317, 0.5395], ["O", 0.2403, 0.822, 0.6422], ["Mg", 0.909, 0.8378, 0.8938], ["O", 0.6634, 0.693, 0.6359], ["Mg", 0.0194, 0.7865, 0.4098], ["Mg", 0.8088, 0.3396, 0.4087], ["O", 0.8169, 0.5041, 0.4109], ["Al", 0.7633, 0.3436, 0.9078], ["Al", 0.7366, 0.5906, 0.1766], ["O", 0.9253, 0.0105, 0.8587], ["O", 0.9246, 0.8549, 0.286], ["Mg", 0.2646, 0.3386, 0.279], ["O", 0.0607, 0.6137, 0.4249], ["O", 0.1374, 0.4193, 0.8795], ["Al", 0.9548, 0.6383, 0.732], ["O", 0.7923, 0.2479, 0.0223], ["Al", 0.1725, 0.0332, 0.2363], ["Al", 0.4347, 0.4925, 0.4824], ["Al", 0.1088, 0.647, 0.932], ["O", 0.9002, 0.4128, 0.9106], ["O", 0.8961, 0.0795, 0.5851], ["Al", 0.9291, 0.9816, 0.7049], ["O", 0.5176, 0.3722, 0.7155], ["O", 0.862, 0.7216, 0.4754], ["O", 0.1702, 0.5978, 0.2213], ["O", 0.3157, 0.2315, 0.0003], ["O", 0.7813, 0.6701, 0.055], ["Mg", 0.1715, 0.4725, 0.7203]]}, "structure_after_r2scan": {"lattice_angstrom": [[11.631, 0.098, -0.115], [0.098, 11.371, -0.196], [-0.115, -0.196, 11.694]], "sites_fractional": [["Al", 0.5902, 0.0102, 0.2961], ["Al", 0.6681, 0.9391, 0.8016], ["Mg", 0.6863, 0.6531, 0.8], ["O", 0.752, 0.2787, 0.2602], ["O", 0.3151, 0.2199, 0.4102], ["Al", 0.8411, 0.3266, 0.1487], ["Al", 0.8628, 0.5548, 0.9783], ["Al", 0.1996, 0.5918, 0.3685], ["Mg", 0.4785, 0.2589, 0.3607], ["O", 0.499, 0.0921, 0.3842], ["O", 0.9403, 0.5379, 0.6208], ["Al", 0.5973, 0.2935, 0.6037], ["O", 0.695, 0.4781, 0.9411], ["O", 0.5893, 0.5684, 0.1345], ["O", 0.6654, 0.0545, 0.9069], ["O", 0.5851, 0.8039, 0.0774], ["O", 0.0892, 0.9547, 0.1272], ["O", 0.0665, 0.9236, 0.4901], ["Mg", 0.2737, 0.6862, 0.1313], ["O", 0.8577, 0.6366, 0.8436], ["Al", 0.9276, 0.5792, 0.4794], ["O", 0.3291, 0.4602, 0.8079], ["Mg", 0.063, 0.4929, 0.148], ["O", 0.7305, 0.2677, 0.7852], ["O", 0.5221, 0.8746, 0.2749], ["Al", 0.8048, 0.1346, 0.2847], ["O", 0.4154, 0.6854, 0.2238], ["O", 0.835, 0.4808, 0.1341], ["O", 0.4531, 0.7985, 0.5146], ["Mg", 0.1204, 0.8136, 0.7506], ["O", 0.1001, 0.63, 0.7768], ["Mg", 0.8381, 0.0832, 0.9903], ["O", 0.244, 0.6143, 0.9818], ["Al", 0.4353, 0.3103, 0.0662], ["O", 0.9892, 0.3245, 0.189], ["Mg", 0.7795, 0.8388, 0.3641], ["Mg", 0.8018, 0.7992, 0.6063], ["Mg", 0.4431, 0.8993, 0.1009], ["O", 0.5468, 0.9056, 0.7142], ["O", 0.4258, 0.4545, 0.0142], ["Al", 0.5601, 0.731, 0.2079], ["Al", 0.1761, 0.2531, 0.0642], ["O", 0.5056, 0.3553, 0.4966], ["O", 0.6151, 0.0672, 0.1633], ["Mg", 0.8538, 0.2381, 0.6712], ["Al", 0.5795, 0.0984, 0.0252], ["O", 0.1919, 0.181, 0.1934], ["O", 0.5476, 0.2442, 0.9889], ["O", 0.9114, 0.1958, 0.3902], ["Al", 0.0219, 0.3277, 0.8776], ["Al", 0.2711, 0.4633, 0.9568], ["Al", 0.3428, 0.0983, 0.9204], ["O", 0.289, 0.8463, 0.0809], ["Al", 0.3528, 0.0697, 0.4173], ["Mg", 0.3821, 0.811, 0.353], ["Al", 0.94, 0.9398, 0.1658], ["O", 0.7306, 0.0281, 0.3588], ["Al", 0.0055, 0.0731, 0.4701], ["O", 0.5309, 0.5989, 0.8488], ["O", 0.3163, 0.4821, 0.3796], ["Al", 0.3325, 0.7308, 0.5666], ["O", 0.8474, 0.8965, 0.0455], ["O", 0.7726, 0.9521, 0.6975], ["Al", 0.0362, 0.2305, 0.2978], ["O", 0.7141, 0.8143, 0.8747], ["O", 0.2354, 0.3509, 0.6179], ["Al", 0.5574, 0.5282, 0.9835], ["O", 0.3968, 0.147, 0.7904], ["Al", 0.1786, 0.974, 0.5869], ["Al", 0.1737, 0.906, 0.0081], ["O", 0.0652, 0.077, 0.3263], ["Al", 0.5789, 0.8137, 0.5913], ["Al", 0.4518, 0.5154, 0.7467], ["O", 0.4489, 0.0255, 0.9978], ["O", 0.5775, 0.1426, 0.6371], ["O", 0.7371, 0.2817, 0.5509], ["Mg", 0.0732, 0.0988, 0.8417], ["O", 0.2666, 0.7147, 0.4311], ["O", 0.6803, 0.8756, 0.5023], ["O", 0.4327, 0.3345, 0.2168], ["O", 0.3241, 0.0193, 0.5531], ["Al", 0.7227, 0.8089, 0.0248], ["O", 0.5384, 0.5589, 0.3966], ["O", 0.208, 0.4014, 0.0987], ["O", 0.0068, 0.5919, 0.0213], ["O", 0.2932, 0.9724, 0.3114], ["O", 0.2136, 0.0215, 0.9209], ["O", 0.6975, 0.6995, 0.2814], ["Mg", 0.6894, 0.6145, 0.4415], ["Al", 0.1946, 0.2634, 0.5006], ["O", 0.9969, 0.2388, 0.7577], ["O", 0.9437, 0.7985, 0.7121], ["Mg", 0.4591, 0.516, 0.2483], ["Mg", 0.5786, 0.2052, 0.8138], ["Mg", 0.4482, 0.0365, 0.6645], ["O", 0.0876, 0.9824, 0.7118], ["O", 0.0651, 0.216, 0.9719], ["O", 0.0872, 0.8059, 0.9238], ["Mg", 0.353, 0.3012, 0.7262], ["Mg", 0.7156, 0.0478, 0.5496], ["O", 0.8819, 0.0843, 0.1669], ["O", 0.3983, 0.5821, 0.612], ["O", 0.1199, 0.3272, 0.3838], ["O", 0.1284, 0.1346, 0.5421], ["O", 0.2434, 0.8243, 0.6465], ["Mg", 0.9069, 0.8359, 0.8911], ["O", 0.6682, 0.6905, 0.6326], ["Mg", 0.0195, 0.7848, 0.4038], ["Mg", 0.8026, 0.3382, 0.4153], ["O", 0.8169, 0.5031, 0.409], ["Al", 0.7669, 0.3438, 0.909], ["Al", 0.7389, 0.5922, 0.1725], ["O", 0.9265, 0.0097, 0.8591], ["O", 0.9228, 0.8557, 0.2828], ["Mg", 0.2622, 0.3348, 0.2816], ["O", 0.0624, 0.6099, 0.4278], ["O", 0.1401, 0.4181, 0.8781], ["Al", 0.9534, 0.6375, 0.7309], ["O", 0.7953, 0.2505, 0.0228], ["Al", 0.1742, 0.0321, 0.2365], ["Al", 0.4364, 0.4949, 0.4806], ["Al", 0.1074, 0.6467, 0.9313], ["O", 0.9013, 0.4141, 0.9087], ["O", 0.8958, 0.0722, 0.5821], ["Al", 0.9284, 0.9802, 0.7055], ["O", 0.5164, 0.3703, 0.718], ["O", 0.8657, 0.7256, 0.4705], ["O", 0.1665, 0.6069, 0.2256], ["O", 0.3157, 0.2331, 0.9993], ["O", 0.7814, 0.6721, 0.0549], ["Mg", 0.173, 0.4719, 0.7234]]}, "run_times": ["r²SCAN and HSE06 on the channel's crystal in our DFT code (8 atoms): 8 s on 16 vCPUs (Intel Xeon).", "melt, quench and vibrations of the glass with PET-MAD, 6 runs (131 atoms): 1,795 to 3,274 s each on 4 vCPUs (AMD EPYC, Intel Xeon).", "r²SCAN relaxation of the glass in our DFT code, 6 runs (131 atoms): 74 to 202 s each on 16 vCPUs (AMD EPYC, Intel Xeon).", "levels of the glass in our DFT code, once with HSE06 and twice with dielectric-dependent PBE0, 6 runs (131 atoms): 227 to 406 s each on 16 vCPUs (AMD EPYC).", "melt and quench of the insulator on the channel with PET-MAD, 10 runs (295 atoms): 1,283 to 3,358 s each on 16 vCPUs (AMD EPYC).", "r²SCAN relaxation of the stack in our DFT code, 10 runs (391 atoms): 166 to 356 s each on 16 vCPUs (Intel Xeon)."]}